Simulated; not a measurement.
{"fragment": "Al(N(CH3)2)2(iPr-amd)", "formula": "AlC12H29N4", "abbreviations": {"iPr-amd": "N,N'-diisopropylacetamidinate, C8H17N2"}, "face": "θ-CuAl₂(101)", "about": "Part of a network of reactions for the thermal atomic layer deposition of CuAl2 on itself. The slab was cut from the crystal at rev-vdW-DF2's lattice (a = 6.044, c = 4.870 Å), and is 6.3 Å thick, with its lowest 42% of atoms held and Al and Cu outermost. In rev-vdW-DF2 its surface energy is 20% above that of the lowest face that was tried, (001), at chemical potentials midway between those of the film's equilibria with its two neighbouring solids. In rev-vdW-DF2's tests of this slab with Cl, CO and an adatom, a finer k-mesh than the energies' moved an energy of adsorption by up to 0.03 eV (2.5%), a wider cell (where the site was the same) by 0.01 eV (1.1%), and more held layers by 0.11 eV (10.4%), where the percentages are of those energies' mean size. By rev-vdW-DF2's static energies this ending would take up more Al even at the film's Al-poor limit, so a lone fragment here binds to a face that would probably be partly covered. The film is taken to be this form of the crystal, though it may grow in another, or be amorphous.", "method": "Plane-wave PAW DFT. rev-vdW-DF2 made the structures and vibrations, from starts that learned potentials proposed, and r²SCAN+rVV10, optB88-vdW and RPBE are single points on those structures. optB88-vdW is close kin to rev-vdW-DF2, so their agreement shows little, and RPBE has no dispersion, so it binds large fragments too weakly. A star marks what is adsorbed. Each fragment is alone in its cell on a clean face, where a film that grows is crowded and rough. Energies are electronic, with no zero-point energy unless they say so. The slab is Al64Cu32, with its lowest 40 atoms held, in a cell of 1.88 nm² by 27.5 Å, with a dipole correction. Its k-mesh is 2×2 shifted for structures and 2×2 shifted for energies, which are extrapolated from a Gaussian smearing of 0.2 eV. Each energy had a search for lower electronic states. rev-vdW-DF2's also tested for a magnet, and the other methods have spin only where it found one. Free molecules and solids were relaxed in rev-vdW-DF2 too, in cells and meshes of their own, and each method has one cutoff for them and the slab. Atoms count as bonded within 1.22 times the sum of their covalent radii plus 0.1 Å, and hollows of different stacking aren't told apart. Wavenumbers are with the slab held still, so by the reduced mass the stretch of a bond to one of its atoms is too low, by up to about half where that atom is much the lighter.", "search": "The learned potential PET-MAD relaxed 112 starts, which were made by docking it at random sites. It then tried 96 changes to the lowest. Another learned potential relaxed 144 more starts. DFT relaxed 4 of the proposed structures.", "known_errors": ["Against 9 binding energies of H, O and small molecules on Ru, Rh and Ir, derived from measurements, the mean absolute error was 0.33 eV (29% of the mean size) in rev-vdW-DF2, 0.49 (43%) in r²SCAN+rVV10, 0.33 (29%) in optB88-vdW and 0.29 (25%) in RPBE. In rev-vdW-DF2, all of them were too strong. RPBE's error is mostly that of NH₃ and two alkanes, which it binds too weakly or not at all. In rev-vdW-DF2, 7 differences between them of over 0.2 eV (0.61 on average) were 25% off, and 100% had the right sign. So rev-vdW-DF2 missed our pass mark (0.2 eV and 25%, with differences under 50% off and 85% right in sign). Trends between faces are barely tested. No measured case had a halogen, a precursor or a large ligand, or was on Mo or a compound.", "In all 26 whole reactions that were checked against tabulated enthalpies (of metal halides, carbonyls and RuO₄), all four methods put the way from the gaseous precursor to the film too far uphill, by a mean 1.6 to 1.9 eV a molecule (47% to 57% of the mean size). Their spread doesn't show this error, and how it's shared among the steps is unknown.", "A random 75 early fragments were searched again, about three times as hard and from another seed. In rev-vdW-DF2 that found a state over 0.1 eV lower (3% of a mean formation energy) in 6 of them, by at most 0.8 eV. The larger ones among them had had about 50 to 65 starts on PET-MAD, where later ones have 112."], "first_starts_that_became_something_else_on_PET-MAD": {"Al(N(CH3)2)(iPr-amd)* + N(CH3)2*": 1}, "adsorption_energy_eV": {"reaction": "Al(N(CH3)2)2(iPr-amd)(g) → Al(N(CH3)2)2(iPr-amd)*", "rev-vdW-DF2": -1.98, "r²SCAN+rVV10": -2.27, "optB88-vdW": -2.12, "RPBE": 0.2, "range": "2.47 eV, 150% of their mean size (0.29 eV without RPBE)", "signs": "differ, but only by RPBE's"}, "formation_energy_eV": {"reaction": "Al(solid) + 12 CH4(g) + 4 NH3(g) → Al(N(CH3)2)2(iPr-amd)* + 15.5 H2(g)", "rev-vdW-DF2": 6.8, "r²SCAN+rVV10": 7.87, "optB88-vdW": 6.21, "RPBE": 11.93, "range": "5.72 eV, 70% of their mean size (1.66 eV without RPBE)", "signs": "agree"}, "desorption": {"about": "Whole, by detailed balance with an ideal gas, assuming that every collision sticks with no barrier, on 15 sites a nm². It may react sooner. The adsorbate's atoms vibrate harmonically on a rigid slab, with imaginary modes and those under 50 cm⁻¹ raised to that, which understates the entropy of what is loosely bound.", "°C": [200, 300, 400], "rev-vdW-DF2_zero_point_change_on_adsorbing_eV": 0.1, "free_energy_of_adsorption_at_10_Pa_eV": {"rev-vdW-DF2": [-0.13, 0.24, 0.61], "r²SCAN+rVV10": [-0.42, -0.05, 0.31], "optB88-vdW": [-0.27, 0.1, 0.46]}, "log10_rate_constant_per_s": {"rev-vdW-DF2": [2.4, 5.8, 8.2], "r²SCAN+rVV10": [-0.8, 3.2, 5.9], "optB88-vdW": [0.8, 4.5, 7.1], "range": [3.2, 2.6, 2.3]}, "unbound_at_this_structure_or_too_weakly_bound_for_a_rate_in": ["RPBE"]}, "in_rev-vdW-DF2": {"bonded": "Al to 2 Al and 1 Cu; N to 1 Al (×2)", "bonds_to_the_slab_Å": {"Al1–Cu(s)": [2.73], "Al1–Al(s)": [2.97, 3.12], "N33–Al(s)": [1.99], "N42–Al(s)": [2.07]}, "own_bonds_Å": {"Al1–C6": 2.42, "C2–C6": 1.5, "Al1–N7": 2.06, "C6–N7": 1.33, "N7–C8": 1.47, "C8–C10": 1.54, "C8–C14": 1.54, "Al1–N18": 1.92, "C6–N18": 1.35, "N18–C19": 1.47, "C19–C21": 1.53, "C19–C25": 1.53, "Al1–N33": 1.98, "C29–N33": 1.48, "N33–C34": 1.49, "Al1–N42": 1.96, "C38–N42": 1.48, "N42–C43": 1.48}, "bader_charge_e": -0.38, "bader_charges_e": {"Al1": 2.32, "C2": 0.02, "C6": 0.98, "N7": -1.29, "C8": 0.38, "C10": 0.02, "C14": 0.02, "N18": -1.36, "C19": 0.37, "C21": 0.01, "C25": 0.01, "C29": 0.28, "N33": -1.5, "C34": 0.27, "C38": 0.28, "N42": -1.48, "C43": 0.27}, "work_function_eV": {"clean": 4.58, "with_it": 3.22}, "d_band_centre_of_the_bonded_atoms_when_clean_eV": -3.3, "largest_move_of_a_slab_atom_Å": 0.67, "wavenumbers_cm-1": "38 42 44 68 80 83 90 96 106 119 126 147 165 173 178 185 189 201 209 215 220 223 229 235 238 256 262 267 269 279 299 301 318 358 367 392 411 431 432 440 458 469 515 544 582 586 686 774 805 854 867 871 894 897 916 918 920 990 1007 1010 1013 1063 1067 1069 1075 1082 1102 1110 1129 1131 1132 1138 1149 1193 1200 1217 1307 1321 1325 1337 1343 1346 1352 1366 1369 1370 1378 1397 1403 1406 1411 1418 1421 1427 1428 1429 1434 1434 1436 1441 1443 1445 1447 1449 1453 1455 1462 1474 1509 2864 2879 2901 2903 2916 2931 2932 2936 2946 2947 2951 2951 2963 2968 2972 2984 2985 2994 2997 2998 3002 3009 3013 3018 3020 3021 3027 3052 3088", "poses_and_their_eV_above_it_on_the_structures_mesh": [["Al to 2 Al and 1 Cu; N to 1 Al (×2)", 0.0], ["Al to 2 Al and 1 Cu; N to 1 Al (×2)", 0.04], ["Al to 2 Al and 1 Cu; N to 1 Al (×2)", 0.08], ["N to 1 Al (×2)", 0.38]], "structure_Å": "Al1 0.00 0.00 2.30; C2 -1.81 0.76 5.70; H3 -1.13 0.84 6.55; H4 -2.38 1.68 5.61; H5 -2.51 -0.06 5.89; C6 -1.05 0.47 4.43; N7 0.12 -0.16 4.34; C8 0.90 -0.69 5.47; H9 1.74 -1.22 4.99; C10 0.16 -1.75 6.31; H11 -0.64 -1.31 6.92; H12 -0.28 -2.52 5.67; H13 0.87 -2.23 6.99; C14 1.53 0.40 6.35; H15 0.80 0.93 6.96; H16 2.27 -0.06 7.03; H17 2.06 1.14 5.74; N18 -1.49 0.80 3.20; C19 -2.75 1.48 2.85; H20 -2.77 1.42 1.75; C21 -2.75 2.97 3.21; H22 -3.63 3.45 2.75; H23 -2.80 3.15 4.30; H24 -1.85 3.47 2.82; C25 -4.00 0.75 3.36; H26 -4.89 1.19 2.89; H27 -3.98 -0.31 3.10; H28 -4.13 0.84 4.45; C29 1.01 -2.78 2.44; H30 1.10 -2.68 3.53; H31 1.96 -2.48 1.97; H32 0.83 -3.84 2.20; N33 -0.11 -1.95 1.93; C34 -1.38 -2.47 2.48; H35 -1.52 -3.53 2.20; H36 -1.38 -2.39 3.59; H37 -2.24 -1.90 2.09; C38 2.86 0.29 2.71; H39 2.70 0.26 3.79; H40 3.78 0.87 2.51; H41 3.03 -0.74 2.34; N42 1.71 0.91 2.02; C43 1.60 2.30 2.54; H44 0.75 2.82 2.08; H45 2.52 2.86 2.31; H46 1.45 2.28 3.64; Al(s) 1.86 0.87 -0.04; Cu(s) -0.67 0.57 -0.29; Al(s) -0.21 -1.80 -0.05"}, "run_times": ["a search for a fragment's poses with the learned potential PET-MAD (142 atoms): 1,472 s on 16 vCPUs (AMD EPYC).", "relaxations with a learned potential, and not DFT (142 atoms): 21 s on one shared H100.", "rev-vdW-DF2 relaxation of a slab, 5 runs (96 to 142 atoms): 142 to 1,114 s each on 16 vCPUs (AMD EPYC, Intel Xeon).", "rev-vdW-DF2 single point on a slab, with a search for lower electronic states, 3 runs (96 to 142 atoms): 43 to 325 s each on 16 vCPUs (AMD EPYC, Intel Xeon).", "r²SCAN+rVV10 single point on a slab, with a search for lower electronic states, 2 runs (96 to 142 atoms): 154 to 436 s each on 16 vCPUs (AMD EPYC, Intel Xeon).", "optB88-vdW single point on a slab, with a search for lower electronic states, 2 runs (96 to 142 atoms): 51 to 174 s each on 16 vCPUs (Intel Xeon).", "RPBE single point on a slab, with a search for lower electronic states, 2 runs (96 to 142 atoms): 25 to 147 s each on 16 vCPUs (AMD EPYC, Intel Xeon).", "rev-vdW-DF2 force constants of an adsorbate by finite differences in the DFT code, 8 runs (142 atoms): 1,075 to 2,583 s each on 16 vCPUs (AMD EPYC, Intel Xeon)."]}